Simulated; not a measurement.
{"formula": "TeS2", "space_group": "C2", "property": "quasiparticle band gap", "method": {"name": "G₀W₀ from r²SCAN, without phonons or spin–orbit coupling, but for the values that name the coupling", "program": "dft", "known_error": "In our tests on 16 semiconductors with heavy atoms, none an oxide, G₀W₀ from r²SCAN missed the measured band gap by 0.2 eV on average without spin–orbit coupling, and by 0.13 with it."}, "notes": ["For the gap with spin–orbit coupling, each band edge is moved as the coupling moves it in r²SCAN.", "The DFT code gives the quasiparticle levels, and our own scripts extrapolate them in plane waves and k-points and interpolate them onto a denser mesh of k-points.", "Coordinates of k are in the reciprocal axes of the conventional cell."], "structure": {"cell": {"a": 7.885, "b": 4.171, "c": 4.919, "beta": 89.94}, "sites": [["Te", "2a", 0, 0, 0], ["S", "4c", 0.097, 0.6262, 0.6438]], "relaxed_in": "r²SCAN+rVV10", "starting_structure": "a guess, made by putting other elements into another crystal's structure, and relaxing or resizing it with learned potentials"}, "values": {"band_gap_eV": 1.98, "gap_type": "indirect", "valence_top_at": "zone-boundary point k = (0.5, 0.5, 0.5)", "conduction_bottom_at": "zone-boundary point k = (0, 0, 0.5)", "least_direct_gap_eV": 2.31, "least_direct_gap_at": "near k = (0.9, 0.37, 0.48)", "numerical_error_eV": 0.06, "quasiparticle_weight_at_valence_top": 0.74, "quasiparticle_weight_at_conduction_bottom": 0.76, "gap_between_the_same_states_in_r²SCAN_eV": 1.37, "gap_between_the_same_states_with_bare_exchange_eV": 6.7, "band_gap_with_spin_orbit_eV": 1.87, "valence_top_with_spin_orbit_at": "near k = (0.64, 0.41, 0.44)", "conduction_bottom_with_spin_orbit_at": "near k = (0.1, 0, 0.43)", "least_direct_gap_with_spin_orbit_eV": 2.25}, "ground_state": {"method": "r²SCAN+rVV10", "program": "dft", "energy_above_hull_meV_per_atom": 52, "band_gap_eV": 1.31, "band_gap_with_spin_orbit_eV": 1.22, "magnetic_order": "none"}, "notes_on_the_results": {"notes": ["G₀W₀ starts from r²SCAN without rVV10, whose gap on this structure is 1.34 eV.", "On 144 k-points, with the screening and the empty bands cut off at 100 eV, G₀W₀'s gap is an unconverged 1.84 eV. Extrapolating the mesh, from 96 and 144 points, changes that by +0.02 eV. Extrapolating the basis, by runs with harder PAW files and cutoffs of up to 400 eV on a coarser mesh, and by a remainder that is fitted to higher cutoffs in small cells, changes it by +0.12 eV. The numerical error is about ±0.06 eV, mostly from the basis."]}, "run_times": {"this_property": ["G₀W₀@r²SCAN quasiparticle energies with their ground state, 6 runs (3 atoms): from 8 s (2×2×2 k-mesh, 198 bands, 100 eV screening cutoff) to 84 s (2×2×2 k-mesh, 1,484 bands, 400 eV screening cutoff) on 4 vCPUs (Intel Xeon), summing to 4.1 min.", "r²SCAN+rVV10 single point with band energies, 2 runs (3 atoms, 120 k-points): 3 s (bands at 5 k-points) and 4 s (bands at 61 k-points) on 4 vCPUs (AMD EPYC).", "r²SCAN single point, 2 runs (3 atoms): 6 s (120 k-points) and 9 s (486 k-points) on 4 vCPUs (AMD EPYC).", "r²SCAN single point with band energies, 3 runs (3 atoms, 120 k-points): from 5 s (bands at 35 k-points) to 10 s (bands at 207 k-points) on 4 vCPUs (AMD EPYC), summing to 21 s.", "r²SCAN+SOC single point with band energies (3 atoms, 120 k-points, with a search for the band edges over many further k-points): 9 s on 4 vCPUs (AMD EPYC).", "r²SCAN single point with band energies (3 atoms, 120 k-points, bands at 5 k-points): 3 s on 4 vCPUs (AMD EPYC).", "Together these used 20 vCPU-minutes."]}}